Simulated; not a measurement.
{"formula": "BaMgCo2F8", "space_group": "P-1", "property": "altermagnetism and spin splitting", "method": {"name": "r²SCAN+U (U = 2.3 eV on Co)", "program": "dft", "known_error": "Its classing of a given order agreed with a second analysis for all 137 antiferromagnets in our tests, so it is as sure as the calculated order and structure."}, "notes": ["The remaining notes are on the crystal's structure and ground state.", "In our tests on five chlorides and bromides, the gap in r²SCAN with a U was up to 1.5 eV too narrow. We have tested no fluoride, whose gap may be several eV too narrow.", "r²SCAN+U can choose the wrong magnetic order, or give one to a crystal that really has none."], "structure": {"cell": {"a": 4.489, "b": 4.93, "c": 7.709, "alpha": 94.31, "beta": 92.99, "gamma": 92.76}, "sites": [["Ba", "1a", 0, 0, 0], ["Mg", "1b", 0, 0, 0.5], ["Co", "2i", 0.4831, 0.5291, 0.6932], ["F", "2i", 0.1448, 0.2294, 0.3194], ["F", "2i", 0.1842, 0.2306, 0.7111], ["F", "2i", 0.3318, 0.7314, 0.4873], ["F", "2i", 0.4512, 0.727, 0.9184]], "relaxed_in": "r²SCAN+U (U = 2.3 eV on Co)", "starting_structure": "a calculated one from the Alexandria database"}, "values": {"is_altermagnet": false, "largest_spin_moment_within_a_sphere_μB": 2.58}, "ground_state": {"method": "r²SCAN+U", "program": "dft", "energy_above_hull_meV_per_atom": 106, "magnetic_order": "antiferromagnetic"}, "notes_on_the_results": {"notes": ["In the calculated order, spins are parallel out to 2.98 Å, and opposed in all of the Co–Co pairs at 4.49 Å and in all at 4.76 Å. The real crystal's pattern can be another.", "It isn't an altermagnet, since a translation takes one spin's atoms to the other's, which makes the two spins' bands the same at every k-point. None of the orders that were searched is one."]}}